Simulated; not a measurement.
{"formula": "PrNi2Ge2", "space_group": "I4/mmm", "property": "surface energy and work function", "of": {"face": "(0 0 1)", "termination": "half a plane of Pr, with Ge at 1.32 Å beneath it as cut"}, "method": {"name": "r²SCAN on a slab", "program": "our DFT code", "known_error": "In our r²SCAN tests, work functions were 0.2 eV too low on average and up to 0.7 (37 faces of 16 crystals), and five elements' mean surface energies within 21% of measurement; compounds' are untested."}, "notes": ["The slab has no spin, so any moment that Ni would take up at the face is left out.", "The surface stress is rough: in our test on one face of a metal, it went from 0.8 to 1.9 N/m with the mesh and the thickness.", "The cut leaves half of one plane on each side, and a face that ends in a whole plane can have very different values.", "The cut breaks 23.4 Pr–Ge (3.21 Å), 23.4 Pr–Ni (3.22 Å) and 5.8 Ge–Ge (2.65 Å) bonds per nm², for the two new faces together.", "The slab is bare and stoichiometric. A learned potential (PET-OMat) chose its cut and starting positions, from which r²SCAN relaxed it. A reconstruction may have been missed, and no other thickness was tried.", "The remaining notes are on the crystal's structure and ground state.", "Pr is calculated as trivalent, with its 4f electrons held in the core, so their moment and levels are left out. Its PAW file is pslibrary's, regenerated with an added f projector that was set by agreement with VASP."], "values": {"surface_energy_J_per_m2": 1.43, "work_function_eV": 2.45, "tensile_surface_stress_averaged_over_directions_N_per_m": 1.2, "outer_atoms_move_out_from_slab_middle_A": {"Pr": -0.35}}, "structure": {"cell": {"a": 4.138, "c": 9.866}, "sites": [["Pr", "2a", 0, 0, 0], ["Ni", "4d", 0, 0.5, 0.25], ["Ge", "4e", 0, 0, 0.3659]], "relaxed_in": "r²SCAN", "starting_structure": "a measured one from the Crystallography Open Database", "slab": {"atoms": 30, "thickness_A": 14.8, "surface_cell": {"a": 4.14, "b": 8.28, "gamma": 90.0}}}, "ground_state": {"method": "r²SCAN", "program": "our DFT code", "energy_above_hull_meV_per_atom": 0, "magnetic_order_without_4f_moments": "none"}, "notes_on_the_results": {"notes": ["Another cut of this face gives 1.4 J/m², as the mean of its two sides."]}, "run_times": {"this_property": ["The learned potential PET-OMat, first guess at the structure, which DFT may not use (5 atoms): 9 s on 4 vCPUs (AMD EPYC).", "The learned potential PET-OMat, screening and relaxations of candidate slabs, 3 runs (at most 112 atoms): from 27 s (1 face) to 2.2 min (12 faces) on 16 vCPUs, summing to 3.4 min.", "Our DFT code, r²SCAN relaxation in a fixed cell, 2 runs (cell with vacuum, 5 steps): 49 s (15 atoms, 81 k-points) and 3.2 min (30 atoms, 45 k-points) on 4 vCPUs (AMD EPYC).", "Our DFT code, r²SCAN relaxation in a fixed cell, 3 runs (cell with vacuum): from 33 s (20 atoms, 81 k-points, 4 steps) to 1.8 min (40 atoms, 36 k-points, 6 steps) on 16 vCPUs, summing to 3.0 min.", "Our DFT code, r²SCAN single point, 6 runs: from 25 s (10 atoms, 1,372 k-points) to 96 s (40 atoms, 84 k-points, cell with vacuum) on 16 vCPUs, summing to 5.7 min.", "Our DFT code, r²SCAN single point, 4 runs: from 20 s (5 atoms, 14×14×14 k-mesh) to 84 s (5 atoms, 2,548 k-points) on 4 vCPUs, summing to 3.9 min.", "Together these used 3.8 vCPU-hours.", "These runs were for 5 cuts of its faces together."]}}